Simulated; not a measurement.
{"formula": "La3Co2Ge7", "space_group": "Cmmm", "property": "relaxed structure and formation energy", "method": {"name": "r²SCAN", "program": "dft", "known_error": "On magnetic metals in our tests, it missed measured formation enthalpies by 0.08 eV per atom and volumes by 2% on average. Its competing phases and elements may have used any of our builds. Put on one zero, their energies agreed within 0.13 meV per atom in nine of ten, but about one magnetic run in fifty ended in another state."}, "notes": ["A learned potential took the relaxation's first steps, and DFT finished it. No distortion of lower symmetry was looked for, except any that an order of spins or orbitals brings, so the crystal may be unstable against one.", "The hull is built from a list of measured and predicted phases of these elements, in the same method. Most of those were relaxed by a learned potential and then loosely by DFT, which in a few left the potential's cell as it was.", "In our tests the cohesive energies of 22 transition metals missed by 0.4 eV per atom on average, and a compound carries its elements' errors in proportion.", "The states at the Fermi level are averaged over about 0.1 eV.", "A label such as La1 counts that element's sites, in the structure's order.", "The formation energy is relative to double hcp La, ferromagnetic fcc Co (lower in r²SCAN than its usual form) and diamond Ge.", "Our list of phases has no other structure of this formula, so none was compared.", "r²SCAN puts the magnetic metals Cr, Fe and Co too low in energy beside many of their compounds, so one that has been made can seem unstable, most of all where that element is among its competing phases. In our tests, the formation energies of CoSb, Co₂P, Zr₂Co, HfCo₂, FeGe, FeSi and Cr₃Si lay about 0.1 to 0.2 eV per atom above measured ones, but those of Pt's alloys with Cr or Fe (CrPt₃, FePt, FePt₃ and Fe₃Pt) lay about as far below."], "caution": "Some of these results are doubtful; see the notes after them.", "values": {"formation_energy_eV_per_atom": -0.596, "energy_above_hull_meV_per_atom": 55, "cohesive_energy_eV_per_atom": 4.63, "band_gap_eV": 0.0, "states_at_fermi_level_per_eV_per_atom": 0.56, "unenhanced_sommerfeld_coefficient_mJ_per_K2_per_mol_of_atoms": 1.32, "density_g_per_cm3": 7.21, "volume_Å3_per_atom": 20.02, "magnetic_order": "ferromagnetic", "kind_of_order_is_decided_in_this_method": true, "net_moment_μB_per_formula_unit": 1.16, "dimensions_of_bonding": 3, "is_polar": false, "nearest_neighbours_Å": {"Co–Ge": 2.35, "La–Ge": 3.05}, "neighbours": {"La1": "12 Ge (4 at 3.05, 4 at 3.16 and 4 at 3.18 Å) and 2 Co at 3.28 Å", "La2": "10 Ge at 3.18 to 3.30 Å, 4 Co at 3.39 Å and 2 La at 4.01 Å", "Co": "5 Ge (2 at 2.35 and 3 at 2.38 Å) and 5 La (1 at 3.28 and 4 at 3.39 Å)", "Ge1": "4 La at 3.05 Å", "Ge2": "1 Co at 2.38 Å, 2 Ge at 2.66 Å and 6 La (4 at 3.18 and 2 at 3.30 Å)", "Ge3 and Ge4": "2 Co at 2.35 to 2.38 Å (132° apart), 6 Ge at 3.05 to 3.18 Å and 4 La at 3.16 to 3.26 Å"}, "lowest_mixture_of_other_formulas": [{"formula": "LaCoGe3", "space_group": "I4mm", "share_of_atoms": 0.556, "formation_energy_eV_per_atom": -0.569, "structure_is_from": "the Materials Project"}, {"formula": "La3Ge5", "space_group": "Fdd2", "share_of_atoms": 0.222, "formation_energy_eV_per_atom": -0.855, "structure_is_from": "the Materials Project"}, {"formula": "LaCoGe2", "space_group": "Cmcm", "share_of_atoms": 0.222, "formation_energy_eV_per_atom": -0.655, "structure_is_from": "the Materials Project"}], "energy_above_that_mixture_meV_per_atom": 55}, "structure": {"cell": {"a": 4.283, "b": 25.793, "c": 4.351}, "sites": [["La", "2a", 0, 0, 0], ["La", "4j", 0, 0.3158, 0.5], ["Co", "4i", 0, 0.1273, 0], ["Ge", "2c", 0.5, 0, 0.5], ["Ge", "4i", 0, 0.2195, 0], ["Ge", "4i", 0, 0.4099, 0], ["Ge", "4j", 0, 0.09, 0.5]], "relaxed_in": "r²SCAN", "before_relaxation": {"source": "a guess, made by putting other elements into another crystal's structure, and relaxing or resizing it with learned potentials", "space_group": "Cmmm", "cell": {"a": 4.279, "b": 25.717, "c": 4.327}, "sites": [["La", "2a", 0, 0, 0], ["La", "4j", 0, 0.3163, 0.5], ["Co", "4i", 0, 0.1277, 0], ["Ge", "2c", 0.5, 0, 0.5], ["Ge", "4i", 0, 0.2195, 0], ["Ge", "4i", 0, 0.4099, 0], ["Ge", "4j", 0, 0.0897, 0.5]]}}, "notes_on_the_results": {"notes": ["The relaxed crystal is itself among the listed phases, one built by analogy with a form of La₃Co₂Sn₇.", "DFT often gives a metal weak moments that the real one lacks, so this one's may not be real."]}, "run_times": {"relaxation_and_ground_state": ["The learned potential PET-OMat, first guess at the structure, which DFT may not use (12 atoms): 10 s on 4 vCPUs (AMD EPYC).", "r²SCAN single point, 4 runs (12 atoms): from 22 s (160 k-points, light settings) to 71 s (160 k-points, spin-polarised, light settings) on 4 vCPUs (AMD EPYC), summing to 2.6 min.", "r²SCAN single point, 14 runs: from 16 s (12 atoms, 480 k-points) to 85 s (24 atoms, 240 k-points, spin-polarised) on 16 vCPUs (AMD EPYC), summing to 7.4 min.", "r²SCAN relaxation, 3 runs (spin-polarised): from 36 s (12 atoms, 243 k-points, 5 steps) to 99 s (24 atoms, 240 k-points, 4 steps) on 16 vCPUs (AMD EPYC), summing to 3.0 min.", "r²SCAN single point with band energies (12 atoms, 480 k-points, bands at 177 k-points, spin-polarised): 49 s on 16 vCPUs (AMD EPYC).", "Together these used 3.2 vCPU-hours."]}}